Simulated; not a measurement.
{"formula": "PtAg6Au12", "space_group": "R-3", "property": "electric field gradients and quadrupole couplings", "method": {"name": "r²SCAN", "program": "dft", "known_error": "These runs use's own PAW data, which differ from the ground state's."}, "notes": ["The gradients are for atoms at rest. Vzz is the tensor's principal value of largest size. A coupling is the size of eQVzz/h, for the isotope's tabulated quadrupole moment Q (Stone, IAEA, INDC(NDS)-0833, 2021). A site's number counts its element's sites in the structure's order.", "Spin–orbit coupling is left out, which can move the gradients at and beside Pt and Au. In our tests it moved some heavy elements' by next to nothing, and Bi's in Bi₂Se₃ by over half.", "We haven't compared a gradient at Pt with measurement, so the known error doesn't cover it."], "caution": "Some of these results are doubtful; see the notes after them.", "values": {"sites": {"Pt": {"Vzz_1e21_V_per_m2": 4.17, "asymmetry": 0.0}, "Ag": {"Vzz_1e21_V_per_m2": -1.77, "asymmetry": 0.85}, "Au1": {"Vzz_1e21_V_per_m2": 4.41, "asymmetry": 0.29, "Vzz_axis": "at right angles to c", "isotope": "197Au", "quadrupole_coupling_size_MHz": 58.3, "highest_NQR_line_MHz": 29.6}, "Au2": {"Vzz_1e21_V_per_m2": 4.15, "asymmetry": 0.43, "Vzz_axis": "at 69° to its shortest bond (to Au)", "isotope": "197Au", "quadrupole_coupling_size_MHz": 54.9, "highest_NQR_line_MHz": 28.3}}}, "structure": {"cell": {"a": 12.622, "c": 7.146}, "sites": [["Pt", "3a", 0, 0, 0], ["Ag", "18f", 0.0181, 0.1397, 0.6663], ["Au", "18f", 0.0347, 0.2808, 0.3334], ["Au", "18f", 0.073, 0.5606, 0.6686]], "relaxed_in": "r²SCAN", "starting_structure": "a calculated one from the Alexandria database"}, "ground_state": {"method": "r²SCAN", "program": "dft", "energy_above_hull_meV_per_atom": 22, "magnetic_order": "none"}, "notes_on_the_results": {"notes": ["At Au1, a coarser mesh of k-points changes the gradient by 7%.", "At Au2, a coarser mesh of k-points changes the gradient by 9%.", "By Löwdin's projections in the DFT code, Au1's d orbitals hold 9.79 electrons, and dxy + dx²−y² − (dxz + dyz)/2 − dz² is −0.01, with z along the axis of Vzz; Au2's d orbitals hold 9.78 electrons, and dxy + dx²−y² − (dxz + dyz)/2 − dz² is −0.01, with z along the axis of Vzz. These counts move charge from anions to cations, so they compare only between sites with like neighbours, and to about 0.03 electron. A positive imbalance makes Vzz more positive, but uneven p orbitals, which aren't counted, often outweigh it.", "The gradient at Pt is what is left of large parts that cancel.", "The gradient at Au1 and Au2 is less sure than the known error says. Those of linear gold(I) were 11 to 38% too small, and those of square-planar gold(III) up to 1.9 mm/s off, most of all where the measured one is near zero.", "At Pt and Ag, a coarser mesh of k-points may change the gradient by up to a quarter, or by 0.04 × 10²¹ V/m² where it is small.", "Where the asymmetry is near 1, Vzz's sign and axis say little."]}, "run_times": {"this_property": ["r²SCAN single point with electric field gradients (19 atoms, 640 k-points): 36 s on 16 vCPUs (Intel Xeon).", "r²SCAN single point with electric field gradients on a coarser k-mesh as a check (19 atoms, 7×7×7 k-mesh): 2.2 min on 4 vCPUs (Intel Xeon).", "r²SCAN single point (19 atoms, 256 k-points): 44 s on 16 vCPUs (Intel Xeon).", "Together these used 30 vCPU-minutes."]}}